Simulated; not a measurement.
{"formula": "ZnTa2O6", "space_group": "P321", "property": "lattice thermal conductivity", "of": {"temperature_K": 600}, "method": {"name": "the phonons' Boltzmann equation with three-phonon, four-phonon and isotope scattering, and wave-like tunnelling between branches, on forces from r²SCAN", "program": "The DFT code, phono3py 4.13 and FourPhonon 1.3, with our own scripts for the force constants", "known_error": "In our test of r²SCAN near 300 K on 7 crystals with such strongly damped phonons, it was typically a factor of 1.4 from the measured value, and mostly too low."}, "notes": ["The crystal is taken as perfectly ordered, and any mixing of its elements on one kind of site, as in a solid solution, would usually lower the conductivity, and greatly if their masses differ widely.", "The conductivity is a mean over directions, for the perfect lattice as it is at 0 K, whether or not that survives to this temperature.", "The force constants were fitted to the forces in 52 randomly displaced supercells, with Born charges found by perturbation theory with r²SCAN.", "The strongest bonds set the cubic forces' share, which says little of a loosely held atom.", "The carriers' medians are weighted by the heat that each mode carries, and that of the free path needn't be the product of the other two. These medians follow whichever modes still carry the heat, so more scattering can raise them.", "Branches are counted from the lowest at each wavevector.", "The phonons' mesh has 225 wavevectors, and a listed mode's share of the heat is that of all its equivalent wavevectors together. The modes nearest Γ also stand for the longer waves that the mesh misses, so their shares, and those of the lowest frequencies, depend on the mesh.", "Tunnelling between branches is in the conductivity, and is left out of the shares of the heat and of the medians.", "An element's sites are numbered in the order in which the structure lists them.", "Wavevectors q are in the reciprocal axes of the conventional cell.", "The values leave out spin–orbit coupling.", "The remaining notes are on the crystal's structure and ground state.", "In a wide-gap oxide of Ti, V, Nb, Ta, Mo or W, the gap in r²SCAN is typically 0 to 15% below the measured edge of absorption, by our tests."], "caution": "Some of these results are doubtful; see the notes after them.", "values": {"conductivity_W_per_m_K": 2.9, "conductivity_by_axis_W_per_m_K": {"a": 2.7, "b": 2.7, "c": 3.4}, "isotopically_pure_conductivity_W_per_m_K": 2.9, "conductivity_in_100_nm_grains_W_per_m_K": 2.4, "conductivity_by_axis_within_one_100_nm_grain_W_per_m_K": {"a": 2.3, "b": 2.3, "c": 2.8}, "frequency_below_which_heat_is_carried_in_100_nm_grains_cm-1": {"50%": 58, "90%": 248}, "percent_of_heat_by_the_lowest_three_branches_in_100_nm_grains": 64, "lattice_thermal_diffusivity_mm2_per_s": 0.85, "isochoric_heat_capacity_MJ_per_m3_K": 3.45, "heat_carriers": {"median_free_path_nm": 19, "median_speed_km_per_s": 2.9, "median_lifetime_ps": 6.6, "percent_of_heat_capacity_that_carries_half_the_heat": 0.28}, "frequency_below_which_heat_is_carried_cm-1": {"50%": 53, "90%": 186}, "percent_of_heat_by_frequency_cm-1": {"0 to 50": 34, "50 to 100": 45, "100 to 150": 7, "150 to 200": 4, "200 to 250": 2, "250 to 300": 2, "300 to 350": 2, "over 350": 4}, "percent_of_heat_by_branch": {"1": 29, "2": 21, "3": 24, "4": 2, "5": 3, "6": 1, "7 to 81": 21}, "modes_that_carry_the_most_heat": [{"branch": 3, "at": "q = (1/5, 0, 0)", "equivalent_wavevectors": 6, "frequency_cm-1": 53, "speed_km_per_s": 5.8, "lifetime_ps": 8.6, "percent_of_heat": 10.3}, {"branch": 1, "at": "q = (1/5, 0, 0)", "equivalent_wavevectors": 6, "frequency_cm-1": 28, "speed_km_per_s": 3.0, "lifetime_ps": 23, "percent_of_heat": 7.6}, {"branch": 3, "at": "q = (0, 0, 1/9)", "equivalent_wavevectors": 2, "frequency_cm-1": 50, "speed_km_per_s": 6.0, "lifetime_ps": 17, "percent_of_heat": 7.2}, {"branch": 1, "at": "q = (0, 1/5, 1/9)", "equivalent_wavevectors": 6, "frequency_cm-1": 36, "speed_km_per_s": 2.7, "lifetime_ps": 24, "percent_of_heat": 5.5}, {"branch": 1, "at": "q = (1/5, 0, 1/9)", "equivalent_wavevectors": 6, "frequency_cm-1": 35, "speed_km_per_s": 2.7, "lifetime_ps": 25, "percent_of_heat": 5.5}, {"branch": 2, "at": "q = (1/5, 0, 0)", "equivalent_wavevectors": 6, "frequency_cm-1": 31, "speed_km_per_s": 3.4, "lifetime_ps": 12, "percent_of_heat": 4.8}, {"branch": 2, "at": "q = (0, 1/5, 1/9)", "equivalent_wavevectors": 6, "frequency_cm-1": 41, "speed_km_per_s": 3.2, "lifetime_ps": 9.8, "percent_of_heat": 3.1}, {"branch": 3, "at": "q = (1/5, 0, 1/9)", "equivalent_wavevectors": 6, "frequency_cm-1": 75, "speed_km_per_s": 5.3, "lifetime_ps": 3.6, "percent_of_heat": 3.1}], "heat_capacity_weighted_anharmonic_linewidth_percent_of_frequency": 5.8, "cubic_forces_at_classical_thermal_displacements_percent_of_harmonic": 21, "four_phonon_percent_of_heat_carrying_phonons_scattering": 11, "tunnelling_percent_of_conductivity": 36}, "structure": {"cell": {"a": 8.702, "c": 4.572}, "sites": [["Zn", "1a", 0, 0, 0], ["Zn", "2d", "1/3", "2/3", 0.4902], ["Ta", "3e", 0.6371, 0, 0], ["Ta", "3f", 0.3027, 0, 0.5], ["O", "6g", 0.0995, 0.541, 0.7392], ["O", "6g", 0.111, 0.8786, 0.7624], ["O", "6g", 0.2105, 0.7805, 0.2557]], "relaxed_in": "r²SCAN", "starting_structure": "a calculated one from the Alexandria database"}, "ground_state": {"method": "r²SCAN", "program": "dft", "energy_above_hull_meV_per_atom": 17, "magnetic_order": "none"}, "notes_on_the_results": {"notes": ["The conductivity would be 8% higher without four-phonon scattering, and unchanged in the relaxation-time approximation.", "Our own correction for the longest sound waves, which phono3py's mesh samples poorly, gives 14% of the conductivity.", "The grains' walls are taken to scatter every phonon. The conductivity in grains includes 1.0 W/(m K) of tunnelling, which was calculated again with the walls' scattering added to the modes' widths. The values by axis within one grain include tunnelling.", "Tunnelling isn't calculated again for the mean values without four-phonon scattering and with one isotope of each element, but is held at 1.0 W/(m K).", "By the fitted force constants, the lowest optical mode at Γ is 73 cm⁻¹, moving the atoms mostly perpendicular to c, with 95% of its kinetic energy on Ta (51% on Ta1 and 44% on Ta2); and the lowest mode of the waves that double the cell, at M, is 60 cm⁻¹, moving the atoms mostly perpendicular to c, with 85% of its kinetic energy on Ta (43% on Ta1 and 42% on Ta2). A mode can be low because its atoms are heavy, so these shares needn't show which atom is held most loosely.", "At 600 K its phonons are strongly damped. Heat then also shifts their frequencies, which is left out, and can change the value by a third or more.", "A separate calculation of its harmonic spectrum, by frozen waves, found no imaginary mode at its own wavevectors.", "The remaining notes are on the crystal's structure and ground state.", "The crystal lies 17 meV per atom above another structure of this formula, a measured one (COD 2002311) in space group Pbcn."]}, "run_times": {"this_property": ["Drawing of randomly displaced supercells: 3 s on 4 vCPUs (Intel Xeon).", "r²SCAN single point, 56 runs: from 6 s (81 atoms, 4 k-points) to 41 s (135 atoms, 2×2×2 k-mesh) on 16 vCPUs (AMD EPYC), summing to 16 min.", "r²SCAN DFPT permittivity and Born charges with their ground state (27 atoms, 36 k-points, further k-points of its own for the field's response): 20 s on 16 vCPUs (AMD EPYC).", "phono3py and FourPhonon, phonon Boltzmann transport with three-phonon scattering and randomly sampled four-phonon processes, after a fit of force constants to given forces (27 atoms, 225 three-phonon q-points): 5.2 min on 16 vCPUs (AMD EPYC).", "Together these used 5.6 vCPU-hours."]}}